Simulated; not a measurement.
{"formula": "BiCrS2", "space_group": "R-3m", "property": "relaxed structure and formation energy", "method": {"name": "r²SCAN", "program": "our DFT code", "known_error": "On magnetic metals in our tests, it missed measured formation enthalpies by 0.08 eV per atom and volumes by 2% on average. Its competing phases and elements may have used any of our builds. Put on one zero, their energies agreed within 0.13 meV per atom in nine of ten, but about one magnetic run in fifty ended in another state."}, "notes": ["A learned potential took the relaxation's first steps, and DFT finished it. No distortion of lower symmetry was looked for, except any that an order of spins or orbitals brings, so the crystal may be unstable against one.", "The values with spin–orbit coupling rest on a further run, with no atom moved and the spins started along c. All the others leave it out. In our tests on six compounds, our DFT code and VASP differed by 0.01 eV per atom on average in the coupling's effect on the formation energy.", "The hull is built from a list of measured and predicted phases of these elements, in the same method. Most of those were relaxed by a learned potential and then loosely by DFT, which in a few left the potential's cell as it was.", "In our tests the cohesive energies of 22 transition metals missed by 0.4 eV per atom on average, and a compound carries its elements' errors in proportion.", "Without spin–orbit coupling, which lowers free atoms of Tl, Pb, Bi and Po, the cohesive energy is too high.", "The states at the Fermi level are averaged over about 0.1 eV.", "Our list of phases has no other structure of this formula, so none was compared.", "Without a U, r²SCAN can turn an insulating sulfide or selenide with moments into a metal, as r²SCAN did GaV₄S₈ in our tests, though most such metals had no gap in HSE06 either.", "r²SCAN can give a metal moments that are too large, or that the real one lacks, and can choose the wrong order."], "structure": {"cell": {"a": 3.52, "c": 24.515}, "sites": [["Bi", "3a", 0, 0, 0], ["Cr", "3b", 0, 0, 0.5], ["S", "6c", 0, 0, 0.1144]], "relaxed_in": "r²SCAN", "before_relaxation": {"source": "a calculated one from the Alexandria database", "space_group": "R-3m", "cell": {"a": 3.527, "c": 24.572}, "sites": [["Bi", "3a", 0, 0, 0], ["Cr", "3b", 0, 0, 0.5], ["S", "6c", 0, 0, 0.1149]]}}, "values": {"formation_energy_eV_per_atom": -0.757, "energy_above_hull_meV_per_atom": 0, "cohesive_energy_eV_per_atom": 3.68, "band_gap_eV": 0.0, "states_at_fermi_level_per_eV_per_atom": 0.13, "unenhanced_sommerfeld_coefficient_mJ_per_K2_per_mol_of_atoms": 0.3, "density_g_per_cm3": 6.16, "volume_Å3_per_atom": 21.92, "magnetic_order": "antiferromagnetic", "kind_of_order_is_decided_in_this_method": true, "net_moment_μB_per_formula_unit": 0.0, "formation_energy_with_spin_orbit_eV_per_atom": -0.74, "band_gap_with_spin_orbit_eV": 0.0, "states_at_fermi_level_with_spin_orbit_per_eV_per_atom": 0.15, "dimensions_of_bonding": 3, "is_polar": false, "nearest_neighbours_Å": {"Cr–S": 2.4, "Bi–S": 2.81}, "neighbours": {"Bi": "2 S at 2.81 Å (180° apart)", "Cr": "6 S at 2.40 Å [CrS₆ octahedron, angles 86 to 94°]", "S": "3 Cr at 2.40 Å and 1 Bi at 2.81 Å"}, "shortest_distances_of_other_pairs_Å": {"Bi–Bi": 3.52, "Cr–Cr": 3.52}, "lowest_mixture_of_other_formulas": [{"formula": "Cr2S3", "space_group": "R-3", "share_of_atoms": 0.417, "formation_energy_eV_per_atom": -1.044, "structure_is_from": "the Materials Project"}, {"formula": "BiCrS3", "space_group": "Pnma", "share_of_atoms": 0.417, "formation_energy_eV_per_atom": -0.737, "structure_is_by_analogy": true}, {"formula": "Bi", "share_of_atoms": 0.167}], "energy_above_that_mixture_meV_per_atom": -15}, "notes_on_the_results": {"notes": ["Through its 6 S, Cr shares edges with 6 Cr. That count leaves out Bi.", "The formation energy is relative to rhombohedral Bi, antiferromagnetic bcc Cr and orthorhombic S₈.", "The relaxed crystal is itself among the listed phases, one from OQMD."]}, "run_times": {"relaxation_and_ground_state": ["The learned potential PET-OMat, first guess at the structure, which DFT may not use (4 atoms): 9 s on 4 vCPUs (AMD EPYC).", "Our DFT code, r²SCAN single point, 7 runs: from 5 s (4 atoms, 578 k-points, light settings) to 16 s (4 atoms, 1,600 k-points, spin-polarised, light settings) on 4 vCPUs (AMD EPYC), summing to 65 s.", "Our DFT code, r²SCAN single point, 7 runs (spin-polarised): from 7 s (8 atoms, 392 k-points, light settings) to 61 s (16 atoms, 784 k-points) on 16 vCPUs (AMD EPYC), summing to 2.4 min.", "Our DFT code, r²SCAN relaxation (4 atoms, 512 k-points, spin-polarised, 5 steps): 18 s on 4 vCPUs (AMD EPYC).", "Our DFT code, r²SCAN relaxation, 4 runs (spin-polarised, 5 steps): from 14 s (4 atoms, 3,136 k-points) to 85 s (16 atoms, 784 k-points) on 16 vCPUs (AMD EPYC), summing to 2.3 min.", "Our DFT code, r²SCAN single point with band energies (8 atoms, 1,568 k-points, bands at 148 k-points, spin-polarised): 17 s on 16 vCPUs (AMD EPYC).", "Our DFT code, r²SCAN single point with density of states (8 atoms, 128 k-points, 1,024-point k-mesh for the density of states, spin-polarised): 12 s on 16 vCPUs (AMD EPYC).", "Our DFT code, r²SCAN+SOC single point with density of states (8 atoms, 128 k-points, 1,024-point k-mesh for the density of states): 24 s on 16 vCPUs (AMD EPYC).", "Together these used 95 vCPU-minutes."]}}